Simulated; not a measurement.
{"formula": "ZrN", "space_group": "Fm-3m", "property": "surface energy and work function", "of": {"face": "(1 1 0)", "termination": "half a plane of ZrN, with ZrN at 1.62 Å beneath it as cut"}, "method": {"name": "r²SCAN on a slab", "program": "dft", "known_error": "In our r²SCAN tests, work functions were 0.2 eV too low on average and up to 0.7 (37 faces of 16 crystals), and five elements' mean surface energies within 21% of measurement; compounds' are untested."}, "notes": ["The surface stress is rough: in our test on one face of a metal, it went from 0.8 to 1.9 N/m with the mesh and the thickness.", "The cut leaves half of one plane on each side, and a face that ends in a whole plane can have very different values.", "The cut breaks 47.1 Zr–Zr (3.24 Å) and 26.9 Zr–N (2.29 Å) bonds per nm², for the two new faces together.", "The slab is bare and stoichiometric. A learned potential (PET-OMat) chose its cut and starting positions, from which r²SCAN relaxed it. A reconstruction may have been missed, and no other thickness was tried."], "caution": "Some of these results are doubtful; see the notes after them.", "values": {"surface_energy_J_per_m2": 2.27, "work_function_eV": 2.4, "tensile_surface_stress_averaged_over_directions_N_per_m": 2.2, "outer_atoms_move_out_from_slab_middle_A": {"Zr": -0.24, "N": -0.1}}, "measured": ["Measured on ZrN (Fm-3m): work function 3.9 eV."], "structure": {"cell": {"a": 4.586}, "sites": [["Zr", "4a", 0, 0, 0], ["N", "4b", 0.5, 0.5, 0.5]], "relaxed_in": "r²SCAN", "starting_structure": "a measured one from the Crystallography Open Database", "slab": {"atoms": 40, "thickness_A": 16.2, "surface_cell": {"a": 4.59, "b": 6.49, "gamma": 90.0}}}, "ground_state": {"method": "r²SCAN", "program": "dft", "energy_above_hull_meV_per_atom": 0, "magnetic_order": "none"}, "notes_on_the_results": {"notes": ["The final run, on a finer mesh than the relaxation's, leaves forces of up to 0.10 eV/Å, so the moves are rough.", "Another cut of this face gives 2.81 J/m².", "The remaining notes are on the crystal's structure and ground state.", "Learned potentials relaxed some other structures of this formula and put them higher, and DFT didn't calculate them, so one may still be lower."]}, "run_times": {"this_property": ["The learned potential PET-OMat, screening and relaxations of candidate slabs, 3 runs (at most 112 atoms): from 16 s (1 face) to 27 s (7 faces) on 16 vCPUs, summing to 65 s.", "r²SCAN relaxation in a fixed cell, 4 runs (cell with vacuum): from 13 s (14 atoms, 144 k-points, 4 steps) to 2.6 min (24 atoms, 84 k-points, 7 steps) on 16 vCPUs, summing to 6.0 min.", "r²SCAN single point, 5 runs: from 11 s (14 atoms, 289 k-points, cell with vacuum) to 29 s (4 atoms, 4,250 k-points) on 4 vCPUs (AMD EPYC), summing to 96 s.", "r²SCAN single point, 3 runs (cell with vacuum): from 33 s (20 atoms, 204 k-points) to 38 s (24 atoms, 170 k-points) on 16 vCPUs, summing to 1.8 min.", "Together these used 2.5 vCPU-hours.", "These runs were for 4 cuts of its faces together."]}}